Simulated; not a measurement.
{"formula": "SrMgB2O5", "space_group": "P2_1/c", "property": "point defect", "of": {"defect": "N on O's site", "site": ["O", "4e", 0.2849, 0.082, 0.5493]}, "method": {"name": "HSE06 supercell at one k-point, with the atoms held where r²SCAN left them after a search in PBEsol, and corrected for its size", "program": "VASP 6.6.1, with our DFT code for the band gap and the permittivities, and pydefect 0.10.1 for the correction"}, "notes": ["Charges from +1 to −1 were calculated, in a supercell of 144 atoms whose images lie 12.4 Å apart. There, at one mean-value k-point, away from Γ, VASP relaxed eleven defect structures with PBEsol, and then, with r²SCAN, the best at each charge that the defect held. A relaxation stops, often at its first step in the second functional, once it is predicted to gain under 4 meV more in the first or 8 meV in the second, and that gain is counted. One that runs out of steps may have up to 50 meV left. The size correction (after Kumagai and Oba) uses a static permittivity of 6.9 to 9.0 by axis. Of three sites it is on the one that is lowest at a charge of −1, by 1.07 and 1.17 eV in PBEsol. Its other charges were started only there, and on another site its levels may differ. Of the five sites that O has, only three were calculated.", "Only the nearest neighbours are listed, so longer bonds may be left out.", "The remaining notes are on the crystal's structure and ground state.", "The gap in r²SCAN is typically 20 to 30% too narrow, by our tests."], "caution": "Some of these results are doubtful; see the notes after them.", "values": {"host_band_gap_eV": 6.62, "stable_charges": [1, 0, -1], "transition_levels": [{"charges": "+1/0", "above_valence_band_eV": 0.87, "below_conduction_band_eV": 5.75}, {"charges": "0/-1", "above_valence_band_eV": 2.4, "below_conduction_band_eV": 4.22}]}, "structure": {"cell": {"a": 6.466, "b": 5.333, "c": 12.036, "beta": 102.59}, "sites": [["Sr", "4e", 0.1852, 0.1097, 0.1905], ["Mg", "4e", 0.347, 0.5857, 0.3945], ["B", "4e", 0.183, 0.0904, 0.4325], ["B", "4e", 0.3558, 0.6334, 0.1172], ["O", "4e", 0.1281, 0.1817, 0.8845], ["O", "4e", 0.1514, 0.6226, 0.8699], ["O", "4e", 0.2849, 0.082, 0.5493], ["O", "4e", 0.3774, 0.6036, 0.2303], ["O", "4e", 0.3978, 0.6493, 0.5666]], "relaxed_in": "r²SCAN", "starting_structure": "a calculated one from the Materials Project"}, "ground_state": {"method": "r²SCAN", "program": "our DFT code", "energy_above_hull_meV_per_atom": 0, "magnetic_order": "none"}, "notes_on_the_results": {"notes": ["VASP then ran HSE06 on three of the defect's structures and on the perfect cell, with the atoms held. Those are the states that were stable in r²SCAN or might become so, and the hybrid hasn't tested any other charge. The valence-band top is the perfect cell's highest level, moved by r²SCAN's step from its k-point to the true top, and the gap of 6.6 eV is HSE06's by our DFT code.", "As the Fermi level rises through the gap, the defect's charge goes from +1 to 0, then −1. (+1/0) lies 0.87 eV above the valence-band top and 5.75 eV below the conduction-band bottom. (0/−1) lies 2.40 eV above the valence-band top and 4.22 eV below the conduction-band bottom.", "Counting from the valence-band top, the study from r²SCAN's energies, in the same gap, has (+1/0) at 0.76 eV; (0/−1) at 2.52 eV.", "At a charge of −1, it has 2 B at 1.43 Å, where O had 2 B at 1.42 Å, and lies 0.3 Å off the site. At a charge of 0, with one unpaired electron and 72% of the atoms' spin on one N, it has 2 B at 1.47 Å, where O had 2 B at 1.42 Å, and lies 0.3 Å off the site. At a charge of +1, it has 2 B at 1.40 to 1.48 Å and 1 O at 1.67 Å, where O had 2 B at 1.42 Å, and lies 0.8 Å off the site.", "At a charge of +1, HSE06 leaves a force of 0.8 eV/Å, net of any in the perfect cell, on an atom, so that state might gain up to some tenths of an eV by relaxing.", "In the study in r²SCAN, the last hole at a charge of +1 is bound hardly more deeply, if at all, than one that traps itself in the perfect crystal, which gains 1.12 eV with its self-interaction avoided. So it may belong or pass to the host, and that charge may not be stable. HSE06 often makes so wide a gap too narrow, by a few tenths of an eV or, in the widest, by over 2 eV, so levels may lie further from one edge or both than is given, and one just inside the true gap may be missed."], "on_the_method": {"known_error": "Only two deep acceptors' levels were checked, which were 0.06 and 0.13 eV deeper than measured."}}, "run_times": {"this_property": ["Our DFT code, r²SCAN single point (36 atoms, 24 k-points): 11 s on 4 vCPUs (AMD EPYC).", "Our DFT code, HSE06 single point with band energies (36 atoms, 12 k-points, bands at 2 k-points): 89 s on 16 vCPUs (AMD EPYC).", "Our DFT code, r²SCAN single point with band energies (36 atoms, 60 k-points, bands at 4 k-points): 10 s on 16 vCPUs (AMD EPYC).", "Our DFT code, r²SCAN DFPT Γ-point phonons, permittivity and Born charges with their ground state (36 atoms, 24 k-points, further k-points of its own for the field's response): 1.8 min on 16 vCPUs (AMD EPYC).", "pydefect, finite-size charge corrections, 12 runs: 2 to 3 s each on 4 vCPUs, summing to 30 s.", "Its runs, timed or not, include those on the perfect crystal, and the semilocal search for the defect's structures."]}}